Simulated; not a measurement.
{"formula": "RbMgAsCl6", "space_group": "P312", "property": "electric field gradients and quadrupole couplings", "method": {"name": "r²SCAN+rVV10", "program": "dft", "known_error": "In our tests on 74 crystals, 83 quadrupole couplings of various elements lay typically 10% from the measured ones, and within 25% four times in five, though small ones can be far off."}, "notes": ["The gradients are for atoms at rest. Vzz is the tensor's principal value of largest size. A coupling is the size of eQVzz/h, for the isotope's tabulated quadrupole moment Q (Stone, IAEA, INDC(NDS)-0833, 2021).", "The remaining notes are on the crystal's structure and ground state.", "The gap of a halide in r²SCAN+rVV10 is typically 25 to 35% too narrow, by our tests."], "values": {"sites": {"Rb": {"Vzz_1e21_V_per_m2": -3.17, "asymmetry": 0.0, "isotope": "87Rb", "quadrupole_coupling_size_MHz": 10.2, "highest_NQR_line_MHz": 5.12}, "Mg": {"Vzz_1e21_V_per_m2": 0.041, "asymmetry": 0.0, "isotope": "25Mg", "quadrupole_coupling_size_MHz": 0.196, "highest_NQR_line_MHz": 0.059}, "As": {"Vzz_1e21_V_per_m2": -0.24, "asymmetry": 0.0, "isotope": "75As", "quadrupole_coupling_size_MHz": 1.82, "highest_NQR_line_MHz": 0.912}, "Cl": {"Vzz_1e21_V_per_m2": 11.6, "asymmetry": 0.62, "Vzz_axis": "towards a neighbouring As", "isotope": "35Cl", "quadrupole_coupling_size_MHz": 22.9, "highest_NQR_line_MHz": 12.2}}}, "structure": {"cell": {"a": 6.46, "c": 7.24}, "sites": [["Rb", "1a", 0, 0, 0], ["Mg", "1d", "1/3", "2/3", 0.5], ["As", "1f", "2/3", "1/3", 0.5], ["Cl", "6l", 0.0008, 0.369, 0.6978]], "relaxed_in": "r²SCAN+rVV10", "starting_structure": "a calculated one from the Alexandria database"}, "ground_state": {"method": "r²SCAN+rVV10", "program": "dft", "energy_above_hull_meV_per_atom": 60, "magnetic_order": "none"}, "notes_on_the_results": {"notes": ["By Löwdin's projections, Cl's p orbital along the axis of Vzz holds 1.68 electrons, and the two across it 1.93 each on average. These counts move charge from anions to cations, so they compare only between sites with like neighbours, and to about 0.03 electron. In our tests such counts followed large changes of a gradient, but not always those of about 10%."]}, "run_times": {"this_property": ["r²SCAN+rVV10 single point with electric field gradients (9 atoms, 180 k-points): 28 s on 4 vCPUs (Intel Xeon).", "r²SCAN+rVV10 single point (9 atoms, 180 k-points): 37 s on 4 vCPUs (Intel Xeon).", "Together these used 4.3 vCPU-minutes."]}}